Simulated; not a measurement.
{"formula": "Bi4GeTe7", "space_group": "P-3m1", "property": "band gap", "method": {"name": "HSE06, without phonons or spin–orbit coupling, but for the values that name the coupling", "program": "dft", "known_error": "In our tests on 56 compounds of Tl, Pb or Bi, HSE06 without spin–orbit coupling missed the measured gap by 0.5 eV on average, and was usually too wide."}, "notes": ["The change that spin–orbit coupling makes to the gap is from HSE06 made self-consistent with it.", "In our tests on 16 gaps under 4 eV, HSE06 with the coupling was 0.2 eV narrower than measured on average, and it can be 1 eV narrower in an ionic crystal."], "caution": "Some of these results are doubtful; see the notes after them.", "structure": {"cell": {"a": 4.359, "c": 24.436}, "sites": [["Bi", "2d", "1/3", "2/3", 0.1523], ["Bi", "2d", "1/3", "2/3", 0.4159], ["Ge", "1a", 0, 0, 0], ["Te", "1b", 0, 0, 0.5], ["Te", "2c", 0, 0, 0.2231], ["Te", "2d", "1/3", "2/3", 0.6549], ["Te", "2d", "1/3", "2/3", 0.9329]], "relaxed_in": "r²SCAN+rVV10", "starting_structure": "a calculated one from the Materials Project"}, "values": {"band_gap_eV": 0.95, "gap_type": "direct", "valence_top_at": "A", "conduction_bottom_at": "A", "least_direct_gap_eV": 0.95, "band_gap_with_spin_orbit_eV": 0.0}, "measured": ["Measured: band gap 0.22 eV (0 K, intrinsic conductivity against temperature).", "Measured: band gap 0.17 eV (layered, alternating Bi2Te3 quintuple and GeBi2Te4 septuple layers, PbBi4Te7 type, single crystal, 23 K, ARPES).", "Measured: band gap 0.21 eV (powder, temperature dependence of resistivity in the intrinsic region).", "Measured: band gap 0.21 eV (electrical resistivity)."], "ground_state": {"method": "r²SCAN+rVV10", "program": "dft", "energy_above_hull_meV_per_atom": 11, "band_gap_eV": 0.79, "band_gap_with_spin_orbit_eV": 0.0, "magnetic_order": "none"}, "notes_on_the_results": {"notes": ["With the coupling, any gap is under 0.05 eV."]}, "run_times": {"this_property": ["HSE06 single point with band energies, 3 runs (12 atoms, bands at 5 k-points): from 81 s (36 k-points) to 1.8 min (25 k-points) on 16 vCPUs (AMD EPYC), summing to 4.5 min.", "HSE06+SOC single point with band energies (12 atoms, 25 k-points, bands at 1 k-point): 6.9 min on 16 vCPUs (AMD EPYC).", "Together these used 3.0 vCPU-hours."]}}